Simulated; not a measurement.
{"reaction": "V(OH)4 → V(OH)3 + OH", "what": "Loss of OH from tetrahydroxovanadium as a radical, in the gas", "ligands": {"OH": "hydroxo"}, "about": "Each species is calculated as one uncharged molecule in vacuum, in its lowest form found, whatever its form in a real solid, liquid or vapour. Molecules are chosen to fill series, and some have never been made.", "series": ["Loss of OH from M(OH)4 as a radical, in the gas", "Loss of X from VX4 as a radical, in the gas"], "method": {"program": "Our DFT code, in Gaussian basis sets, with all electrons and scalar relativity (X2C).", "structures": "Shapes, conformers and spins were searched with the learned potential OrbMol-v2. The lowest few of each spin were then relaxed in PBE0-D3(BJ), which also gave the harmonic vibrations. That used x2c-TZVPPall on C and H, and the energies' basis on other atoms.", "energies": "Single points on those structures, each with a search for lower electronic states, in x2c-TZVPPall (quadruple zeta from K on) with added diffuse functions, and with no counterpoise correction. Open shells are unrestricted, and so is a singlet where that lowers it. Each species has the spin that is lowest in ωB97M-V, which is the main method. ωB97M(2) is a double hybrid. Its second-order term can fail badly for a partly filled d shell, above all in the first row.", "CCSD(T)": "On restricted Hartree–Fock orbitals, in x2c-TZVPPall, plus MP2's change on going to x2c-QZVPPall with added diffuse functions. Hf to Hg instead have cc-pwCVTZ-PP and cc-pwCVQZ-PP, with core potentials. The valence is correlated, with any shells just under it, and the rest is frozen. It isn't extrapolated to a complete basis.", "ωB97M-V in PySCF": "A repeat in a second code, PySCF, on the same structures, in def2-TZVPPD, which has core potentials beyond Kr and otherwise no relativity.", "thermal_terms": "An ideal gas at 1 bar, of rigid rotors with PBE0-D3(BJ)'s unscaled harmonic vibrations. The entropy of modes under about 100 cm⁻¹ is damped by Grimme's formula. Only one conformer counts, so entropies and free energies of floppy molecules are rough. All the methods share these terms, and the spin–orbit shift.", "charges_and_bond_orders": "Intrinsic charges and spin populations come from our DFT code's own form of intrinsic atomic orbitals, and bond orders are Wiberg–Mayer indices in similar orbitals.", "spin_orbit_coupling": "Only degenerate radicals' first-order lowering is counted, from their PBE0 orbitals, or for a free atom from our DFT code's built-in PBE atom."}, "check_against_measurements": "This reaction counts as unchecked, as the check had too few cases like it. On 30 measured transition metals' bond enthalpies (nearly all to F, Cl or methyl, and none of them to Zr or Hf), ωB97M-V is off by a mean of 18 kJ/mol (4.8%), and passes the marks that were set beforehand.", "check_of_the_search": "Of 139 random reactions that were searched again, with 2.5 times the effort and other random starts, 0 of 263 species and 2 of 32 saddles came out over 4 kJ/mol lower. The largest fall in a barrier was 41 kJ/mol (13%). The reaction enthalpies moved by a mean of 0.1 kJ/mol (0.04%). That leaves out 1 whose repeat hadn't ended.", "doubts": ["Some of these results are doubtful; see the notes after them."], "products_less_reactants": {"enthalpy_at_298_K_kJ_per_mol": {"ωB97M-V": 368.8, "PBE0-D3(BJ)": 373.2, "r²SCAN-D4": 408.9, "ωB97M(2)": 393.9, "CCSD(T)": 389.4, "ωB97M-V in PySCF": 362.0}, "agreement": "The 6 values agree on its sign. They span 47 kJ/mol, or 13% of ωB97M-V's.", "its_parts_kJ_per_mol": {"ωB97M-V electronic energy": 381.7, "spin–orbit shift": -0.8, "PBE0-D3(BJ) zero-point energy": -19.5, "heating to 298 K": 7.4}, "PBE0-D3(BJ)_entropy_at_298_K_J_per_mol_K": 179, "ωB97M-V_Gibbs_energy_at_1_bar_kJ_per_mol": {"298 K": 315, "500 K": 280, "700 K": 244}, "D3(BJ)_dispersion's_part_of_PBE0's_value_kJ_per_mol": 4.5}, "the_broken_bond_in_PBE0-D3(BJ)": {"ligand": "OH", "distances_Å": {"V–O": 1.785}, "bond_order": 0.94, "relaxed_force_constant_N_per_m": 379, "ligand's_intrinsic_charge_e": -0.41, "ligand's_Bader_charge_e": -0.57, "electronic_energy_to_part_the_unrelaxed_fragments_kJ_per_mol": 425, "their_relaxation_afterwards_kJ_per_mol": {"the rest": -38, "the ligand": 0}}, "ceilings_on_the_rate": {"method": "A rough ceiling, as no path was searched: the equilibrium constant, times the rate at which the two products would rejoin if every collision of hard spheres 5 Å across did so, and at most kT/h. A barrier to rejoining, a change of spin or the need to line up makes the real rate lower, perhaps by powers of ten. It's the forward rate alone, in the high-pressure limit, so a small molecule at a reactor's pressure can be far slower, and a surface far faster. The rates aren't checked against measurements, and an error of 10 kJ/mol changes one 8-fold at 300 °C. The methods share their entropies, whose error can be tenfold too, and isn't in the spread.", "200 °C": {"log10_of_the_rate_per_s": {"ωB97M-V": -21.4, "PBE0-D3(BJ)": -21.9, "r²SCAN-D4": -25.8, "ωB97M(2)": -24.2, "CCSD(T)": -23.7}, "spread_across_methods_in_powers_of_ten": 4.4, "in_ωB97M-V": {"set_by": "the products' parting", "ΔH_kJ_per_mol": 370, "log10_of_the_prefactor_of_exp(−ΔH/RT)_per_s": 19.4}}, "300 °C": {"log10_of_the_rate_per_s": {"ωB97M-V": -14.3, "PBE0-D3(BJ)": -14.7, "r²SCAN-D4": -18.0, "ωB97M(2)": -16.6, "CCSD(T)": -16.2}, "spread_across_methods_in_powers_of_ten": 3.7, "in_ωB97M-V": {"set_by": "the products' parting", "ΔH_kJ_per_mol": 369, "log10_of_the_prefactor_of_exp(−ΔH/RT)_per_s": 19.3}}, "400 °C": {"log10_of_the_rate_per_s": {"ωB97M-V": -9.4, "PBE0-D3(BJ)": -9.7, "r²SCAN-D4": -12.5, "ωB97M(2)": -11.3, "CCSD(T)": -11.0}, "spread_across_methods_in_powers_of_ten": 3.1, "in_ωB97M-V": {"set_by": "the products' parting", "ΔH_kJ_per_mol": 369, "log10_of_the_prefactor_of_exp(−ΔH/RT)_per_s": 19.2}}}, "species": [{"species": "V(OH)4", "name": "tetrahydroxovanadium", "formula": "H4O4V", "spin": "doublet", "⟨S²⟩_in_ωB97M-V": 0.756, "starts_relaxed": {"by the learned potential": 32, "by DFT, until clearly higher": 3}, "in_PBE0-D3(BJ)": {"bonds_to_the_centre": [{"ligand": "OH", "count": 2, "distances_Å": {"V–O": 1.78}, "bond_order": 0.97, "relaxed_force_constant_N_per_m": 396, "ligand's_intrinsic_charge_e": -0.4}, {"ligand": "OH", "count": 2, "distances_Å": {"V–O": 1.768}, "bond_order": 0.98, "relaxed_force_constant_N_per_m": 404, "ligand's_intrinsic_charge_e": -0.38}], "angles_degrees": {"O–V–O": [102, 110, 111, 112]}, "centre's_charge_e": {"intrinsic": 1.57, "Bader": 2.2}, "centre's_intrinsic_spin_population": 1.02, "dipole_moment_D": 2.14, "highest_filled_level_eV": -6.89, "orbital_gap_eV": 4.7, "zero_point_energy_kJ_per_mol": 142.4, "entropy_at_298_K_J_per_mol_K": 359, "strongest_harmonic_infrared_bands_[cm⁻¹,km/mol]": [[408, 215], [657, 210], [760, 227], [808, 202], [3882, 252]], "atoms_Å": "V 0.000 0.000 0.000; O -0.601 1.287 1.072; H -1.517 1.211 1.355; O -1.429 -1.056 -0.171; H -1.363 -1.846 -0.713; O 0.461 0.657 -1.575; H -0.160 1.157 -2.110; O 1.320 -0.893 0.765; H 1.209 -1.313 1.622"}}, {"species": "V(OH)3", "name": "trihydroxovanadium", "formula": "H3O3V", "spin": "triplet", "⟨S²⟩_in_ωB97M-V": 2.009, "spins_tried": ["singlet", "triplet"], "electronic_energies_of_other_low_spins_over_this_one_kJ_per_mol": {"broken-symmetry singlet (a mixture of spins, with ⟨S²⟩ = 0.84 in ωB97M-V)": {"ωB97M-V": 30.2, "PBE0-D3(BJ)": 33.3, "r²SCAN-D4": 28.0, "ωB97M(2)": 30.1}}, "starts_relaxed": {"by the learned potential": 66, "by DFT, until clearly higher": 12}, "in_PBE0-D3(BJ)": {"bonds_to_the_centre": [{"ligand": "OH", "count": 1, "distances_Å": {"V–O": 1.775}, "bond_order": 0.95, "relaxed_force_constant_N_per_m": 332, "ligand's_intrinsic_charge_e": -0.44}, {"ligand": "OH", "count": 2, "distances_Å": {"V–O": 1.797}, "bond_order": 0.89, "relaxed_force_constant_N_per_m": 308, "ligand's_intrinsic_charge_e": -0.47}], "angles_degrees": {"O–V–O": [114, 122, 123]}, "centre's_charge_e": {"intrinsic": 1.38, "Bader": 1.86}, "centre's_intrinsic_spin_population": 2.06, "dipole_moment_D": 2.21, "highest_filled_level_eV": -6.44, "orbital_gap_eV": 4.56, "zero_point_energy_kJ_per_mol": 100.3, "entropy_at_298_K_J_per_mol_K": 355, "strongest_harmonic_infrared_bands_[cm⁻¹,km/mol]": [[320, 210], [514, 207], [741, 199], [782, 243], [3961, 169]], "atoms_Å": "V 0.000 0.000 0.000; O 0.142 0.450 -1.711; H -0.439 0.581 -2.458; O -1.571 -0.048 0.870; H -2.080 0.694 1.196; O 1.439 -0.135 1.064; H 2.024 0.557 1.370"}}, {"species": "OH", "name": "hydroxyl radical", "formula": "HO", "smiles": "[OH]", "spin": "doublet", "⟨S²⟩_in_ωB97M-V": 0.753}], "notes_on_the_results": {"doubts": ["CCSD(T) is unsure for V(OH)3, whose T1 diagnostic is 0.054."]}, "run_times": ["search over shapes, conformers and spins, with the learned potential OrbMol-v2, 3 runs (2 to 9 atoms): 14 to 73 s each on 4 vCPUs (AMD EPYC, Intel Xeon).", "PBE0-D3(BJ) relaxations and vibrations, in our DFT code, 3 runs (2 to 9 atoms): 5 to 1,265 s each on 4 vCPUs (AMD EPYC).", "single points in four functionals, with PBE0's charges and bond orders, in our DFT code, 4 runs (2 to 9 atoms): 8 to 116 s each on 4 vCPUs (AMD EPYC).", "CCSD(T) in a triple-zeta basis, and MP2 in a quadruple-zeta one, in our DFT code, 2 runs (7 to 9 atoms): 262 to 378 s each on 8 vCPUs (AMD EPYC).", "CCSD(T) in a triple-zeta basis, and MP2 in a quadruple-zeta one, in our DFT code (2 atoms): 3 s on 4 vCPUs (AMD EPYC).", "PBE0-D3(BJ) single points of the two unrelaxed fragments, in our DFT code (7 atoms): 11 s on 4 vCPUs (AMD EPYC)."]}